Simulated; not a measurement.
{"formula": "MnSb2O6Te", "space_group": "C2/c", "property": "lattice thermal conductivity", "of": {"temperature_K": 300}, "method": {"name": "harmonic phonons by finite displacements in r²SCAN+U", "program": "Our DFT code for the forces and phonopy 4.13 for the interpolation, with our own scripts for the force constants and sums", "known_error": "In our tests of r²SCAN, 11 of 136 crystals with a measured structure had an imaginary mode, and in 7 crystals whose lowest mode was at 20i to 73i cm⁻¹, VASP's lay within 9 cm⁻¹ of it."}, "notes": ["Wavevectors q are in the reciprocal axes of the conventional cell.", "The values leave out spin–orbit coupling.", "The remaining notes are on the crystal's structure and ground state.", "In our tests on oxides, the gap in r²SCAN with a U missed measured ones by 0.5 eV on average, and was about as often too wide as too narrow.", "r²SCAN+U can choose the wrong magnetic order, or give one to a crystal that really has none."], "caution": "Some of these results are doubtful; see the notes after them.", "structure": {"cell": {"a": 9.243, "b": 5.922, "c": 11.147, "beta": 101.34}, "sites": [["Mn", "4c", 0.25, 0.25, 0], ["Sb", "8f", 0.12, 0.2226, 0.5814], ["O", "8f", 0.0576, 0.1506, 0.0741], ["O", "8f", 0.1555, 0.0098, 0.8052], ["O", "8f", 0.1937, 0.4263, 0.4448], ["Te", "4e", 0, 0.1949, 0.25]], "relaxed_in": "r²SCAN+U (U = 1.7 eV on Mn)", "starting_structure": "a calculated one from the Open Quantum Materials Database"}, "values": {"conductivity_W_per_m_K": null}, "ground_state": {"method": "r²SCAN+U", "program": "our DFT code", "energy_above_hull_meV_per_atom": 194, "magnetic_order": "antiferromagnetic"}, "notes_on_the_results": {"notes": ["No conductivity was calculated, since the Boltzmann equation needs every phonon to be real.", "There are imaginary modes at 6 of the 6 wavevectors that were calculated. The lowest calculated mode is 97i cm⁻¹ at the zone-boundary point q = (1, 0, 0). It has 72% of its kinetic energy on Mn and 12% on Sb. Mn moves furthest. So the crystal would distort at 0 K, unless zero-point motion prevents it. Heat can make such a structure stable, which harmonic phonons can't show.", "The remaining notes are on the crystal's structure and ground state.", "The crystal's relaxation moved far from the starting structure."]}, "run_times": {"this_property": ["Our DFT code, r²SCAN+U single point, 145 runs (spin-polarised): from 27 s (40 atoms, 60 k-points) to 5.2 min (80 atoms, 30 k-points) on 16 vCPUs, summing to 3.8 h.", "Our DFT code, PBEsol+U single point, 2 runs (40 atoms, spin-polarised): 11 s (18 k-points) and 13 s (72 k-points) on 16 vCPUs.", "Our DFT code, PBEsol+U relaxation (40 atoms, 18 k-points, spin-polarised, 9 steps): 22 s on 16 vCPUs (Intel Xeon).", "Our DFT code, PBEsol+U single point with band energies, 3 runs (40 atoms, 72 k-points, spin-polarised): from 23 s (bands at 8 k-points) to 45 s (bands at 36 k-points) on 16 vCPUs, summing to 1.7 min.", "Our DFT code, PBEsol+U DFPT permittivity and Born charges with their ground state (40 atoms, 32 k-points, further k-points of its own for the field's response, spin-polarised): 83 s on 16 vCPUs (AMD EPYC).", "phonopy, phonon spectrum and thermal properties from given force constants (20 atoms): 6 s on 4 vCPUs (AMD EPYC).", "phonopy, phonon density of states from given force constants (20 atoms): 3 s on 4 vCPUs (AMD EPYC).", "Together these used 62 vCPU-hours."]}}